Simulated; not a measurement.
{"formula": "Cs3OsCl7", "space_group": "P4/mbm", "property": "orbital make-up of the electronic states", "method": {"name": "r²SCAN+rVV10, with Löwdin's projections of the states", "program": "our DFT code", "known_error": "In our tests on 61 crystals, our DFT code and VASP agreed within 0.05 eV on a centre and 1 point on a share nine times in ten, but another choice of orbitals often changes a share by 10 to 60% of itself, and typically moves a centre by 0.1 eV, or by 0.3 for an early metal's d and 0.7 for a metal's p."}, "notes": ["Our DFT code projects the states on free atoms' orbitals, made orthogonal by Löwdin's method, and our own script averages over energy, so counts and shares are approximate.", "A shell's centre is the mean energy of the middle 80% of its filled states, over all its element's atoms, and its marks are the means around their 10% and 90% points. Its count includes its share of the bonds, so a formally empty shell has one too.", "Energies are from the valence-band top, and states are counted down to −12 eV, or −17 for Cs 5p and Cl 3p. A shell may have gaps between its marks, so its centre is a mean and needn't be a level. Weight in a distant band can pull a mark far out, and the centre too.", "The shares of the highest filled and the lowest empty state are means over any states that are degenerate with them. Those within 0.3 eV can differ, since a flatter band nearby can outweigh that state.", "The rest of the states lies in shells that aren't named, such as most elements' outer s, or in no orbital, as between the atoms. Most metals' empty p shells aren't projected on, so their neighbours' counts and shares take in part of that weight.", "The empty d shell of Cs isn't projected on, so the other atoms' shares take in part of that weight.", "These states are calculated without spin–orbit coupling, which would split Cs 5p and Os 5d.", "The remaining notes are on the crystal's structure and ground state.", "Without a U, the gap in r²SCAN+rVV10 of a compound with moments on an open d shell can be several times too narrow.", "The magnetic orders were compared without spin–orbit coupling, which is strong on Os, and can change which is lowest.", "r²SCAN+rVV10 can choose the wrong magnetic order, or give one to a crystal that really has none."], "caution": "The crystal's structure or ground state is in some doubt; see the notes after the results.", "values": {"filled_shells": {"Cs 5p": {"electrons_per_atom": 6.0, "centre_eV": -7.44, "lower_mark_eV": -7.6, "upper_mark_eV": -6.9}, "Os 5d": {"electrons_per_atom": 6.0, "centre_eV": -3.54, "lower_mark_eV": -5.5, "upper_mark_eV": -0.2}, "Cl 3p": {"electrons_per_atom": 5.5, "centre_eV": -2.9, "lower_mark_eV": -5.3, "upper_mark_eV": -1.3}}, "shares_within_0.3_eV_of_the_valence_band_top_percent": {"Os 5d": 63, "Cl 3p": 34, "the rest": 3}, "shares_within_0.3_eV_of_the_conduction_band_bottom_percent": {"Os 5d": 70, "Cl 3p": 26, "the rest": 3}, "shares_of_the_highest_filled_state_percent": {"Os 5d": 63, "Cl 3p": 34, "the rest": 3}, "shares_of_the_lowest_empty_state_percent": {"Os 5d": 70, "Cl 3p": 26, "the rest": 4}}, "structure": {"cell": {"a": 9.877, "c": 7.11}, "sites": [["Cs", "2a", 0, 0, 0], ["Cs", "4h", 0.1789, 0.6789, 0.5], ["Os", "2d", 0, 0.5, 0], ["Cl", "2b", 0, 0, 0.5], ["Cl", "4g", 0.1681, 0.6681, 0], ["Cl", "8k", 0.3822, 0.8822, 0.2321]], "relaxed_in": "r²SCAN+rVV10", "starting_structure": "a calculated one from the Alexandria database"}, "ground_state": {"method": "r²SCAN+rVV10", "program": "our DFT code", "energy_above_hull_meV_per_atom": 36, "magnetic_order": "antiferromagnetic"}, "notes_on_the_results": {"notes": ["The highest energy at which Cs 5p holds most of the states is −7.19 eV, and the next band begins 1.10 eV above that.", "The remaining notes are on the crystal's structure and ground state.", "By the formula's charges, its Os has four 5d electrons, and in an octahedron spin–orbit coupling usually leaves such an ion with no moment (J = 0). So the real crystal may well have no moments on Os, and no order of them. In our tests K₂OsBr₆ and Ba₂YIrO₆ kept their moments even with the coupling, though both are really non-magnetic (Warzanowski et al., doi:10.1103/PhysRevB.108.125120, 2023; and Hammerath et al., arXiv:1707.06027, 2017)."]}, "run_times": {"this_property": ["Our DFT code, r²SCAN+rVV10 single point with density of states (44 atoms, 3×3×3 k-mesh, 144-point k-mesh for the density of states, spin-polarised): 3.2 min on 16 vCPUs (Intel Xeon)."]}}